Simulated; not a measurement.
{"formula": "RbBH4", "space_group": "F-43m", "property": "cell", "units": {"volume": "Å³ per atom", "a": "Å"}, "notes": ["A calculated cell leaves out zero-point and thermal expansion, unless its method names them.", "The starting structure is a calculated one from the Materials Project, with 6 atoms in the primitive cell.", "At room temperature it is cubic, with its BH₄ ions oriented at random. This is an ordered cubic model, in which they all have the same orientation.", "A method without structure_from relaxed the crystal itself. Its time sums all of its runs on this crystal, with any search of magnetic orders. A method with structure_from starts from that ground state, whose runs its time leaves out, and so does one with relaxed_again_from, which then relaxes the crystal by its own method. Runs on elements and free atoms, which many crystals share, are mostly left out too. Machines differ, so like runs' times can differ severalfold. K-points are counted before symmetry."], "calculated": {"the local density approximation": [{"method": "LDA", "program": "our DFT code", "values": {"volume": 12.35, "a": 6.668}, "vCPU_hours": 0.042, "longest_run": "Our DFT code, LDA relaxation (6 atoms, 5×5×5 k-mesh, 6 steps): 5 s on 4 vCPUs (Intel Xeon)"}], "GGAs": [{"method": "AM05", "program": "VASP 6.6.1", "values": {"volume": 14.32, "a": 7.005}}, {"method": "BLYP", "program": "our DFT code", "values": {"volume": 15.34, "a": 7.166}, "vCPU_hours": 0.051, "longest_run": "Our DFT code, BLYP relaxation (6 atoms, 5×5×5 k-mesh, 4 steps): 8 s on 4 vCPUs (Intel Xeon)"}, {"method": "PBE", "program": "our DFT code", "values": {"volume": 14.51, "a": 7.035}, "vCPU_hours": 0.059, "longest_run": "Our DFT code, PBE relaxation (6 atoms, 432 k-points, 2 steps): 9 s on 4 vCPUs (Intel Xeon)"}, {"method": "PBEsol", "program": "our DFT code", "values": {"volume": 13.41, "a": 6.853}, "vCPU_hours": 0.048, "longest_run": "Our DFT code, PBEsol relaxation (6 atoms, 5×5×5 k-mesh, 6 steps): 5 s on 4 vCPUs (Intel Xeon)"}, {"method": "revPBE", "program": "our DFT code", "values": {"volume": 15.95, "a": 7.261}, "vCPU_hours": 0.05, "longest_run": "Our DFT code, revPBE single point (6 atoms, 5×5×5 k-mesh, spin-polarised): 5 s on 4 vCPUs (Intel Xeon)"}, {"method": "RPBE", "program": "our DFT code", "values": {"volume": 16.23, "a": 7.303}, "vCPU_hours": 0.047, "longest_run": "Our DFT code, RPBE relaxation (6 atoms, 5×5×5 k-mesh, 7 steps): 5 s on 4 vCPUs (Intel Xeon)"}], "GGAs with dispersion forces": [{"method": "BEEF-vdW", "program": "VASP 6.6.1", "values": {"volume": 15.11, "a": 7.131}}, {"method": "optB86b-vdW", "program": "VASP 6.6.1", "values": {"volume": 13.59, "a": 6.884}}, {"method": "optB88-vdW", "program": "VASP 6.6.1", "values": {"volume": 13.59, "a": 6.883}}, {"method": "PBE+D3", "program": "our DFT code", "values": {"volume": 13.6, "a": 6.885}, "vCPU_hours": 0.053, "longest_run": "Our DFT code, PBE+D3 single point with band energies (6 atoms, 5×5×5 k-mesh, bands at 6 k-points): 8 s on 4 vCPUs (Intel Xeon)"}, {"method": "rev-vdW-DF2", "program": "VASP 6.6.1", "values": {"volume": 13.63, "a": 6.891}}, {"method": "revPBE+D3", "program": "our DFT code", "values": {"volume": 14.0, "a": 6.952}, "vCPU_hours": 0.046, "longest_run": "Our DFT code, revPBE+D3 single point (6 atoms, 5×5×5 k-mesh, spin-polarised): 4 s on 4 vCPUs (Intel Xeon)"}, {"method": "rVV10", "program": "VASP 6.6.1", "values": {"volume": 13.45, "a": 6.86}}, {"method": "vdW-DF-cx", "program": "VASP 6.6.1", "values": {"volume": 13.81, "a": 6.921}}, {"method": "vdW-DF2", "program": "VASP 6.6.1", "values": {"volume": 14.27, "a": 6.996}}, {"method": "vdW-DF3-opt2", "program": "VASP 6.6.1", "values": {"volume": 13.38, "a": 6.847}}], "meta-GGAs": [{"method": "LAK", "program": "VASP 6.6.1", "values": {"volume": 13.56, "a": 6.878}}, {"method": "MS2", "program": "VASP 6.6.1", "values": {"volume": 13.78, "a": 6.915}}, {"method": "revTPSS", "program": "VASP 6.6.1", "values": {"volume": 14.14, "a": 6.975}}, {"method": "r²SCAN", "program": "our DFT code", "values": {"volume": 13.88, "a": 6.932}, "vCPU_hours": 0.062, "longest_run": "Our DFT code, r²SCAN single point (6 atoms, 5×5×5 k-mesh, spin-polarised): 8 s on 4 vCPUs (Intel Xeon)"}, {"method": "r²SCAN", "program": "VASP 6.6.1", "values": {"volume": 13.93, "a": 6.941}}, {"method": "r²SCAN+D3", "program": "our DFT code", "values": {"volume": 13.48, "a": 6.865}, "vCPU_hours": 0.052, "longest_run": "Our DFT code, r²SCAN+D3 single point (6 atoms, 5×5×5 k-mesh, spin-polarised): 6 s on 4 vCPUs (Intel Xeon)"}, {"method": "r²SCAN+D4", "program": "our DFT code", "values": {"volume": 13.66, "a": 6.895}, "vCPU_hours": 0.056, "longest_run": "Our DFT code, r²SCAN+D4 single point with band energies (6 atoms, 5×5×5 k-mesh, bands at 47 k-points): 10 s on 4 vCPUs (Intel Xeon)"}, {"method": "r²SCAN+rVV10", "program": "our DFT code", "values": {"volume": 13.46, "a": 6.861}, "vCPU_hours": 0.051, "longest_run": "Our DFT code, r²SCAN+rVV10 relaxation (6 atoms, 5×5×5 k-mesh, 6 steps): 6 s on 4 vCPUs (Intel Xeon)"}, {"method": "r²SCAN, at 300 K with vibrations", "program": "Our DFT code; the learned potential PET-OMAD; the learned potential PET-MAD; the learned potential PET-OMat", "structure_from": "r²SCAN", "calculation": "quasi-harmonic phonons", "notes": ["Learned potentials only chose its wavevectors and screened its stability."], "values": {"volume": 15.14}, "details": {"volume": "and 13.88 without them"}, "vCPU_hours": 0.9, "longest_run": "Our DFT code, r²SCAN single point (24 atoms, 36 k-points): 36 s on 4 vCPUs (Intel Xeon)"}], "hybrid functionals": [{"method": "B3LYP", "program": "our DFT code", "values": {"volume": 14.8, "a": 7.082}, "vCPU_hours": 0.17, "longest_run": "Our DFT code, B3LYP relaxation (6 atoms, 4×4×4 k-mesh, 6 steps): 19 s on 16 vCPUs (Intel Xeon)"}, {"method": "HSE06", "program": "our DFT code", "values": {"volume": 14.22, "a": 6.988}, "vCPU_hours": 0.12, "longest_run": "Our DFT code, r²SCAN single point (6 atoms, 5×5×5 k-mesh, spin-polarised): 8 s on 4 vCPUs (Intel Xeon)"}, {"method": "HSE06+D3", "program": "our DFT code", "values": {"volume": 13.16, "a": 6.81}, "vCPU_hours": 0.12, "longest_run": "Our DFT code, HSE06+D3 relaxation (6 atoms, 4×4×4 k-mesh, 5 steps): 8 s on 16 vCPUs (AMD EPYC)"}, {"method": "HSEsol", "program": "our DFT code", "values": {"volume": 13.52, "a": 6.871}, "vCPU_hours": 0.12, "longest_run": "Our DFT code, r²SCAN single point (6 atoms, 5×5×5 k-mesh, spin-polarised): 8 s on 4 vCPUs (Intel Xeon)"}, {"method": "PBE0", "program": "our DFT code", "values": {"volume": 14.2, "a": 6.986}, "vCPU_hours": 0.13, "longest_run": "Our DFT code, r²SCAN single point with band energies (6 atoms, 5×5×5 k-mesh, bands at 47 k-points): 10 s on 4 vCPUs (Intel Xeon)"}, {"method": "r²SCAN0", "program": "our DFT code", "values": {"volume": 13.82, "a": 6.923}, "vCPU_hours": 0.13, "longest_run": "Our DFT code, r²SCAN single point (6 atoms, 5×5×5 k-mesh, spin-polarised): 8 s on 4 vCPUs (Intel Xeon)"}, {"method": "r²SCANh", "program": "our DFT code", "values": {"volume": 13.88, "a": 6.931}, "vCPU_hours": 0.12, "longest_run": "Our DFT code, r²SCAN single point (6 atoms, 5×5×5 k-mesh, spin-polarised): 8 s on 4 vCPUs (Intel Xeon)"}], "quantum Monte Carlo and coupled clusters": [{"method": "AFQMC", "program": "Our DFT code; VASP 6.6.1", "structure_from": "r²SCAN", "calculation": "AFQMC on the volume", "qualified_as": {"volume": "in a supercell of 24 atoms, carried to the infinite crystal by the RPA"}, "uncertainty_of_the_calculation": {"volume": 0.34}, "notes": ["Our DFT code calculated the energy by auxiliary-field quantum Monte Carlo (AFQMC) at 12.56, 13.88 and 15.34 Å³ per atom, in a supercell of 24 atoms at one k-point, with a basis made from PBEsol's orbitals. VASP carried it to the infinite crystal by the random-phase approximation (RPA) on Hartree–Fock orbitals. At each volume, r²SCAN relaxed the atoms."], "values": {"volume": 13.37}}]}, "without_a_value": [{"methods": ["SCAN in VASP"], "why": "Our set-up doesn't run it."}, {"methods": ["OFR2 in VASP"], "why": "Our set-up doesn't run it."}]}